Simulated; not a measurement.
{"material": "amorphous Hf₀.₈Al₀.₂O₁.₉ on 4H-SiC", "family": "amorphous insulators on GaN and silicon carbide", "design": {"channel": "4H-SiC", "host": "Hf", "guest": "Al", "share": 0.2, "nitrogen": 0}, "what": "one cell of amorphous Hf₀.₈Al₀.₂O₁.₉", "formula": "Al8Hf32O76", "method": "Quenched from the melt with the learned potential PET-MAD, which also gave the vibrations, and relaxed with its cell in r²SCAN (our DFT code). The gap with vibrations is from one snapshot, so its difference from the gap at rest is noisy. A gap is at Γ. It passes over one filled level for every 20 anions, and up to as many empty ones that are spread over fewer than ten atoms. The optical permittivity is from r²SCAN in VASP.", "check_against_measurements": {"summary": "Barriers for holes were compared with 18 photoemission values from three groups, mostly of simple oxides on GaN. A change of insulator within one group's values was 0.63 eV off, against 1.03 eV for predicting no change, but among the metal oxides alone it was hardly better than predicting no change. Barriers for electrons failed the same check (1.6 eV off, no better than no change), and oxynitrides, the interface's own dipole and the other properties are unchecked.", "properties": {"barrier for holes": {"bar": "missed, with an error in a change of 0.63 eV, where 0.5 was allowed and predicting no change gives 1.03", "least_change_taken_as_resolved": "0.65 eV"}}, "failed": {"barrier for electrons": "an error in a change of 1.63 eV, against a bar of 0.50 and 1.60 for predicting no change"}}, "known_limit": "Against 12 measured cases on GaN and SiC, ten of this method's conduction edges were within about 0.8 eV, as often high as low. MgO's was about 3 eV too low, and that of an oxide of Al and Ti 1.5 eV too high. So a change in the barrier for electrons between insulators was no better than predicting none.", "caveats": ["By our own rule, a cell is partly crystallised if its cations' strongest Bragg peak is over half a perfect crystal's. Glassy ones have 0.15 to 0.4 of it, and some lie between.", "The hybrid's gaps of these glasses can miss those of real films by about 2 eV either way. Silica's is 9.9 eV against a measured 8.9 (Afanas'ev and Stesmans, 2000), and MgO's barriers on GaN are 2.3 eV for holes and 0.1 for electrons, against a measured 1.2 and 2.8 (Supardan and colleagues, 2019)."], "quench_ps": 13.8, "partly_crystallised": false, "density_g_cm3": 7.54, "optical_permittivity_zz": 3.611, "gap_ev": {"r2scan": 4.826, "hse06": 5.817, "dielectric_dependent_pbe0": 6.848, "dielectric_dependent_pbe0_with_vibrations": 6.465}, "cations": {"Al": {"anions_around": 4.625, "median_bond_angstrom": 1.8}, "Hf": {"anions_around": 6.469, "median_bond_angstrom": 2.113}}, "largest_force_left_ev_angstrom": 0.035, "structure_from_learned_potential": {"lattice_angstrom": [[11.66, 0.0, 0.0], [0.0, 11.66, 0.0], [0.0, 0.0, 11.66]], "sites_fractional": [["Al", 0.4413, 0.9368, 0.2351], ["O", 0.5618, 0.1769, 0.6563], ["O", 0.7979, 0.3298, 0.3115], ["O", 0.8652, 0.4369, 0.0209], ["O", 0.0263, 0.8286, 0.8804], ["O", 0.3612, 0.2052, 0.3832], ["Hf", 0.5307, 0.521, 0.4621], ["Al", 0.6548, 0.3755, 0.2734], ["O", 0.9862, 0.5608, 0.2591], ["Hf", 0.2617, 0.8172, 0.3668], ["O", 0.2776, 0.7164, 0.0012], ["O", 0.7909, 0.087, 0.3184], ["Hf", 0.2187, 0.8764, 0.6409], ["Hf", 0.7134, 0.1234, 0.1739], ["O", 0.249, 0.4913, 0.1857], ["O", 0.2927, 0.385, 0.9592], ["O", 0.7516, 0.2988, 0.5947], ["Hf", 0.5254, 0.1819, 0.826], ["O", 0.6779, 0.0451, 0.785], ["O", 0.1457, 0.1448, 0.793], ["Hf", 0.5796, 0.5244, 0.7814], ["Al", 0.9329, 0.2999, 0.0325], ["O", 0.5514, 0.0368, 0.2401], ["O", 0.5539, 0.3516, 0.8523], ["Al", 0.2519, 0.1779, 0.6895], ["Hf", 0.6329, 0.8459, 0.7978], ["O", 0.177, 0.1666, 0.5371], ["O", 0.6672, 0.4064, 0.1194], ["O", 0.1268, 0.3828, 0.3655], ["O", 0.0257, 0.3368, 0.1541], ["O", 0.3037, 0.9744, 0.2994], ["O", 0.9468, 0.0752, 0.8667], ["O", 0.8056, 0.855, 0.2597], ["O", 0.9902, 0.4059, 0.6988], ["Hf", 0.0944, 0.9891, 0.857], ["Hf", 0.5119, 0.8472, 0.4866], ["O", 0.4721, 0.0224, 0.4649], ["O", 0.6857, 0.8991, 0.4715], ["O", 0.5977, 0.5182, 0.297], ["Hf", 0.9297, 0.5931, 0.0715], ["Hf", 0.5213, 0.1654, 0.3607], ["O", 0.0696, 0.9612, 0.6729], ["Hf", 0.7055, 0.3692, 0.9489], ["O", 0.535, 0.4301, 0.6206], ["O", 0.9614, 0.7592, 0.1387], ["O", 0.4159, 0.8811, 0.0991], ["Hf", 0.8261, 0.4488, 0.6362], ["Al", 0.3037, 0.6257, 0.1245], ["O", 0.1159, 0.7159, 0.3925], ["O", 0.143, 0.7254, 0.6866], ["Al", 0.8051, 0.9472, 0.3812], ["Hf", 0.9548, 0.7514, 0.3172], ["Hf", 0.0678, 0.5687, 0.6765], ["Hf", 0.6685, 0.0374, 0.6035], ["O", 0.4513, 0.8183, 0.3288], ["Hf", 0.8305, 0.2192, 0.4547], ["O", 0.1969, 0.0013, 0.9902], ["O", 0.7397, 0.9887, 0.0723], ["Hf", 0.8869, 0.7494, 0.813], ["Hf", 0.749, 0.7059, 0.5618], ["Hf", 0.783, 0.078, 0.9237], ["O", 0.6268, 0.5374, 0.9523], ["Hf", 0.998, 0.2438, 0.7923], ["O", 0.9792, 0.1987, 0.6251], ["O", 0.9933, 0.183, 0.4099], ["O", 0.3068, 0.0353, 0.6401], ["O", 0.5572, 0.9061, 0.6539], ["O", 0.9251, 0.3859, 0.4817], ["O", 0.5698, 0.344, 0.4222], ["O", 0.2697, 0.6914, 0.2537], ["O", 0.4385, 0.0578, 0.9009], ["O", 0.833, 0.6867, 0.9629], ["O", 0.7762, 0.8785, 0.9014], ["O", 0.4914, 0.8165, 0.8967], ["O", 0.0011, 0.6211, 0.839], ["O", 0.2032, 0.3314, 0.6725], ["Hf", 0.3154, 0.4104, 0.7957], ["O", 0.4154, 0.5444, 0.789], ["O", 0.1334, 0.512, 0.5296], ["Hf", 0.9657, 0.4, 0.3032], ["Hf", 0.7884, 0.8138, 0.0909], ["O", 0.1918, 0.538, 0.796], ["O", 0.8899, 0.6262, 0.6556], ["O", 0.845, 0.1871, 0.0837], ["O", 0.7833, 0.6284, 0.165], ["O", 0.5974, 0.2421, 0.2273], ["O", 0.6269, 0.7579, 0.0851], ["O", 0.7892, 0.8326, 0.6833], ["O", 0.058, 0.3118, 0.9434], ["O", 0.9525, 0.9137, 0.413], ["O", 0.4539, 0.6269, 0.1033], ["O", 0.8448, 0.6974, 0.4282], ["O", 0.1029, 0.5679, 0.0238], ["O", 0.5723, 0.6884, 0.508], ["Hf", 0.3444, 0.933, 0.9472], ["Hf", 0.0189, 0.0437, 0.5221], ["O", 0.3386, 0.8099, 0.5244], ["O", 0.3631, 0.538, 0.4266], ["O", 0.835, 0.055, 0.5418], ["O", 0.7457, 0.4489, 0.7844], ["Hf", 0.0879, 0.3251, 0.5353], ["O", 0.7139, 0.5341, 0.5405], ["Hf", 0.6259, 0.5755, 0.1253], ["Hf", 0.2068, 0.546, 0.3632], ["Hf", 0.1608, 0.4125, 0.0556], ["Al", 0.4856, 0.7598, 0.0371], ["O", 0.654, 0.1574, 0.4728], ["O", 0.6489, 0.1898, 0.9675], ["O", 0.6463, 0.6829, 0.7455], ["O", 0.8428, 0.2596, 0.8789], ["Al", 0.601, 0.2984, 0.5708], ["O", 0.3706, 0.2408, 0.7661], ["O", 0.245, 0.8683, 0.8156], ["Hf", 0.1579, 0.6948, 0.8773], ["Hf", 0.3008, 0.0683, 0.4599], ["O", 0.1686, 0.9428, 0.4722]]}, "structure_after_r2scan": {"lattice_angstrom": [[11.753, -0.069, -0.06], [-0.069, 11.602, 0.01], [-0.06, 0.01, 11.539]], "sites_fractional": [["Al", 0.44, 0.937, 0.2365], ["O", 0.5614, 0.1755, 0.6535], ["O", 0.7965, 0.3278, 0.3095], ["O", 0.8695, 0.4377, 0.0198], ["O", 0.0288, 0.8275, 0.885], ["O", 0.365, 0.2069, 0.3824], ["Hf", 0.5307, 0.5191, 0.4592], ["Al", 0.6546, 0.375, 0.2713], ["O", 0.9841, 0.5636, 0.2559], ["Hf", 0.2574, 0.8197, 0.3657], ["O", 0.2871, 0.7161, 0.0012], ["O", 0.791, 0.0842, 0.3169], ["Hf", 0.2139, 0.8766, 0.6421], ["Hf", 0.7133, 0.1258, 0.1714], ["O", 0.2541, 0.4876, 0.1947], ["O", 0.2944, 0.388, 0.9678], ["O", 0.7522, 0.2969, 0.5943], ["Hf", 0.526, 0.1833, 0.8238], ["O", 0.6782, 0.0444, 0.7844], ["O", 0.1511, 0.1395, 0.7968], ["Hf", 0.5772, 0.5233, 0.7792], ["Al", 0.9354, 0.2998, 0.0293], ["O", 0.5518, 0.0352, 0.2404], ["O", 0.5559, 0.3512, 0.8516], ["Al", 0.2512, 0.1776, 0.6903], ["Hf", 0.6336, 0.845, 0.7995], ["O", 0.185, 0.1757, 0.5378], ["O", 0.6727, 0.4076, 0.1178], ["O", 0.1215, 0.3867, 0.3666], ["O", 0.0251, 0.3353, 0.1559], ["O", 0.3039, 0.977, 0.2981], ["O", 0.9532, 0.0769, 0.8748], ["O", 0.8059, 0.8516, 0.2559], ["O", 0.9847, 0.4073, 0.7013], ["Hf", 0.0965, 0.9887, 0.8647], ["Hf", 0.506, 0.8442, 0.4895], ["O", 0.4709, 0.021, 0.4659], ["O", 0.6831, 0.8948, 0.4692], ["O", 0.5996, 0.5181, 0.2948], ["Hf", 0.9333, 0.5985, 0.0509], ["Hf", 0.5222, 0.1649, 0.3586], ["O", 0.0675, 0.9598, 0.6748], ["Hf", 0.7091, 0.3696, 0.9473], ["O", 0.5384, 0.4288, 0.6174], ["O", 0.9608, 0.7618, 0.1286], ["O", 0.4185, 0.8807, 0.0994], ["Hf", 0.8242, 0.4492, 0.6356], ["Al", 0.3064, 0.6227, 0.1275], ["O", 0.1127, 0.7173, 0.3917], ["O", 0.1334, 0.7272, 0.693], ["Al", 0.8029, 0.9428, 0.3786], ["Hf", 0.9509, 0.7451, 0.3104], ["Hf", 0.0653, 0.5669, 0.682], ["Hf", 0.6693, 0.0352, 0.6021], ["O", 0.446, 0.8177, 0.33], ["Hf", 0.8308, 0.2168, 0.4535], ["O", 0.2009, 0.9973, 0.998], ["O", 0.7369, 0.9902, 0.0704], ["Hf", 0.8897, 0.7535, 0.8095], ["Hf", 0.7459, 0.7074, 0.5589], ["Hf", 0.7877, 0.0793, 0.9226], ["O", 0.6258, 0.5373, 0.9501], ["Hf", 0.0082, 0.245, 0.7925], ["O", 0.9819, 0.1966, 0.6259], ["O", 0.9937, 0.181, 0.4117], ["O", 0.3049, 0.0345, 0.6415], ["O", 0.557, 0.9038, 0.6549], ["O", 0.924, 0.3844, 0.4811], ["O", 0.5727, 0.3426, 0.4191], ["O", 0.266, 0.6913, 0.2538], ["O", 0.4361, 0.0641, 0.9032], ["O", 0.8225, 0.6873, 0.9514], ["O", 0.7838, 0.8834, 0.8988], ["O", 0.4908, 0.8187, 0.8946], ["O", 0.9973, 0.6185, 0.8563], ["O", 0.1849, 0.3282, 0.6911], ["Hf", 0.3097, 0.4101, 0.8022], ["O", 0.4138, 0.5404, 0.7854], ["O", 0.1346, 0.5114, 0.5371], ["Hf", 0.9622, 0.4033, 0.3008], ["Hf", 0.7869, 0.8139, 0.085], ["O", 0.19, 0.541, 0.8014], ["O", 0.8911, 0.6284, 0.6591], ["O", 0.8466, 0.1877, 0.0828], ["O", 0.7879, 0.6311, 0.1554], ["O", 0.596, 0.2419, 0.2227], ["O", 0.6254, 0.7581, 0.078], ["O", 0.7877, 0.8342, 0.6812], ["O", 0.0634, 0.3142, 0.9457], ["O", 0.9493, 0.9122, 0.4126], ["O", 0.4553, 0.6246, 0.1078], ["O", 0.8431, 0.6968, 0.4267], ["O", 0.1126, 0.5704, 0.032], ["O", 0.5705, 0.6866, 0.5059], ["Hf", 0.3467, 0.9346, 0.9483], ["Hf", 0.0159, 0.0392, 0.5209], ["O", 0.3332, 0.8089, 0.5261], ["O", 0.363, 0.5368, 0.4293], ["O", 0.8344, 0.0529, 0.5427], ["O", 0.7436, 0.4498, 0.7829], ["Hf", 0.085, 0.3252, 0.5365], ["O", 0.7148, 0.5344, 0.5372], ["Hf", 0.6288, 0.5771, 0.1229], ["Hf", 0.2067, 0.5471, 0.3664], ["Hf", 0.163, 0.4111, 0.065], ["Al", 0.4818, 0.7572, 0.0355], ["O", 0.6556, 0.155, 0.4703], ["O", 0.6535, 0.1911, 0.9637], ["O", 0.6431, 0.6833, 0.742], ["O", 0.8501, 0.2616, 0.8779], ["Al", 0.6029, 0.2971, 0.569], ["O", 0.3711, 0.2464, 0.7599], ["O", 0.2453, 0.869, 0.8172], ["Hf", 0.1587, 0.6958, 0.8841], ["Hf", 0.3018, 0.0712, 0.46], ["O", 0.1666, 0.9463, 0.4706]]}, "run_times": ["r²SCAN and HSE06 on the channel's crystal in our DFT code (8 atoms): 8 s on 16 vCPUs (Intel Xeon).", "melt, quench and vibrations of the glass with PET-MAD, 6 runs (116 atoms): 1,861 to 2,797 s each on 4 vCPUs (AMD EPYC).", "r²SCAN relaxation of the glass in our DFT code, 6 runs (116 atoms): 190 to 754 s each on 16 vCPUs (AMD EPYC, Intel Xeon).", "levels of the glass in our DFT code, once with HSE06 and twice with dielectric-dependent PBE0, 6 runs (116 atoms): 586 to 992 s each on 16 vCPUs (AMD EPYC, Intel Xeon).", "melt and quench of the insulator on the channel with PET-MAD, 10 runs (267 atoms): 998 to 1,967 s each on 16 vCPUs (AMD EPYC).", "r²SCAN relaxation of the stack in our DFT code, 10 runs (363 atoms): 202 to 383 s each on 16 vCPUs (AMD EPYC, Intel Xeon)."]}